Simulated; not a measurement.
{"formula": "BaCaZn2Ge2", "space_group": "P-3m1", "property": "band gap", "method": {"name": "HSE06, without phonons or spin–orbit coupling", "program": "dft", "known_error": "In our tests HSE06 closed several narrow gaps, of up to 0.3 eV, and an optical one of 0.75 eV. A zero can also be false where the real crystal has a lower symmetry."}, "values": {"band_gap_eV": 0.0}, "structure": {"cell": {"a": 4.349, "c": 8.929}, "sites": [["Ba", "1a", 0, 0, 0], ["Ca", "1b", 0, 0, 0.5], ["Zn", "2d", "1/3", "2/3", 0.2829], ["Ge", "2d", "1/3", "2/3", 0.728]], "relaxed_in": "r²SCAN", "starting_structure": "a calculated one from the Open Quantum Materials Database"}, "ground_state": {"method": "r²SCAN", "program": "dft", "energy_above_hull_meV_per_atom": 0, "band_gap_eV": 0.0, "magnetic_order": "none"}, "notes_on_the_results": {"notes": ["The valence and conduction bands overlap, by at least 0.35 eV."]}, "run_times": {"this_property": ["HSE06 single point with band energies (6 atoms, 108 k-points, bands at 5 k-points): 19 s on 16 vCPUs (AMD EPYC)."]}}